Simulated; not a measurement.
{"formula": "SrSnSe2", "space_group": "P4/mmm", "property": "spin–orbit splittings at the band edges", "method": {"name": "r²SCAN with spin–orbit coupling", "program": "dft", "known_error": "In our tests on 11 semiconductors with no atom heavier than tellurium, r²SCAN's split-off energies were typically 5% under the measured ones (in Carrier and Wei, arXiv:cond-mat/0403409), while its gaps are usually too narrow, and its spin splittings have had only one test against measurement (Sakano et al., arXiv:1205.3005)."}, "notes": ["The bands, and so the gap, were made self-consistent with spin–orbit coupling, with no atom moved.", "The remaining notes are on the crystal's structure and ground state.", "With spin–orbit coupling a gap in r²SCAN+rVV10 is usually too narrow, so it needn't be nearer the real one than the gap without."], "caution": "The crystal's structure or ground state is in some doubt; see the notes after the results.", "structure": {"cell": {"a": 4.33, "c": 6.123}, "sites": [["Sr", "1a", 0, 0, 0], ["Sn", "1d", 0.5, 0.5, 0.5], ["Se", "1b", 0, 0, 0.5], ["Se", "1c", 0.5, 0.5, 0]], "relaxed_in": "r²SCAN+rVV10", "starting_structure": "a calculated one, made by putting other elements into a structure from the Materials Project or the Crystallography Open Database and relaxing it with the learned potential PET-OMat"}, "values": {"r²SCAN_gap_without_the_coupling_eV": 0.15, "r²SCAN_gap_with_the_coupling_eV": 0.0}, "ground_state": {"method": "r²SCAN+rVV10", "program": "dft", "energy_above_hull_meV_per_atom": 29, "magnetic_order": "none"}, "notes_on_the_results": {"notes": ["With the coupling any gap is under 0.05 eV in this functional, so there are no band edges to tell of.", "HSE06 with the coupling keeps a gap, of 0.16 eV.", "The remaining notes are on the crystal's structure and ground state.", "Another structure of this formula, one from Alexandria in space group Cm, lies 11 meV per atom below the crystal.", "In r²SCAN+rVV10, a gap as narrow as this crystal's is often half the real one, or less."]}, "run_times": {"this_property": ["r²SCAN single point, 2 runs (4 atoms): 5 s (72 k-points) and 6 s (360 k-points) on 4 vCPUs (AMD EPYC).", "r²SCAN single point with band energies, 3 runs (4 atoms, 245 k-points): from 7 s (bands at 11 k-points) to 8 s (bands at 124 k-points) on 4 vCPUs (AMD EPYC), summing to 22 s.", "r²SCAN+SOC single point with band energies (4 atoms, 150 k-points, with a search for the band edges over many further k-points): 9 s on 16 vCPUs (AMD EPYC).", "Together these used 4.6 vCPU-minutes."]}}